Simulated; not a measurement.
{"formula": "PbH3SBr3", "space_group": "Cm", "property": "spin–orbit splittings at the band edges", "method": {"name": "r²SCAN with spin–orbit coupling", "program": "dft", "known_error": "In our tests on 11 semiconductors with no atom heavier than tellurium, r²SCAN's split-off energies were typically 5% under the measured ones (in Carrier and Wei, arXiv:cond-mat/0403409), while its gaps are usually too narrow, and its spin splittings have had only one test against measurement (Sakano et al., arXiv:1205.3005)."}, "notes": ["The bands, and so the gap, were made self-consistent with spin–orbit coupling, with no atom moved.", "Coordinates of k are in the reciprocal axes of the conventional cell.", "The remaining notes are on the crystal's structure and ground state.", "Without spin–orbit coupling, the gap in r²SCAN+rVV10 of a halide of Tl or Pb is typically about 10% too narrow.", "With spin–orbit coupling a gap in r²SCAN+rVV10 is usually too narrow, so it needn't be nearer the real one than the gap without."], "structure": {"cell": {"a": 14.215, "b": 4.518, "c": 11.42, "beta": 90.95}, "sites": [["Pb", "2a", 0, 0, 0], ["Pb", "2a", 0.0073, 0, 0.4964], ["H", "2a", 0.2737, 0, 0.8849], ["H", "2a", 0.6925, 0, 0.3588], ["H", "4b", 0.2983, 0.2839, 0.2892], ["H", "4b", 0.3023, 0.2161, 0.7393], ["S", "2a", 0.2385, 0, 0.7701], ["S", "2a", 0.7374, 0, 0.2511], ["Br", "2a", 0.0654, 0, 0.25], ["Br", "2a", 0.3579, 0, 0.0504], ["Br", "2a", 0.3664, 0, 0.45], ["Br", "2a", 0.6311, 0, 0.9432], ["Br", "2a", 0.6458, 0, 0.5426], ["Br", "2a", 0.9349, 0, 0.7447]], "relaxed_in": "r²SCAN+rVV10", "starting_structure": "a calculated one from the Alexandria database"}, "values": {"r²SCAN_gap_without_the_coupling_eV": 3.13, "r²SCAN_gap_with_the_coupling_eV": 2.35, "valence_top_at": "near k = (0, 0.33, 0)", "conduction_bottom_at": "near k = (0.83, 0, 0)", "valence_spin_splitting_meV": 45, "conduction_spin_splitting_meV": 42, "conduction_spin_splitting_coefficient_α_eV_Å": 0.36}, "ground_state": {"method": "r²SCAN+rVV10", "program": "dft", "energy_above_hull_meV_per_atom": 20, "magnetic_order": "none"}, "notes_on_the_results": {"notes": ["Without the coupling, neither edge is a threefold level that lies clear of the other bands, so no split-off energy is given.", "Spins at the valence edge: the band's two branches lie 45 meV apart, with their spins roughly along [1 0 0]. The edge is a valley away from the k-points at which time reversal makes them meet, so it has no linear coefficient. Of such points the band comes nearest to the edge at the zone-boundary point k = (0.5, 0.5, 0), 150 meV lower, near which its branches part by 2αk, with α of 0.24 eV Å along [1 0 0], 0.12 roughly along [0 3 −1], and 0.06 at right angles to both.", "Spins at the conduction edge: the band's two branches lie 42 meV apart. The edge lies 0.074 Å⁻¹ from the zone-boundary point k = (1, 0, 0), where time reversal makes them meet, and 11 meV lower than the band there. Near that point they part by 2αk, with a linear coefficient α of 0.36 eV Å roughly along [3 0 −2], 0.21 along [0 1 0], and next to nothing at right angles to both. The spins keep mostly to one axis, along [0 1 0]. Their component along it makes up 99% of their squared length, with each direction of k weighted by its splitting squared. But the spin–orbit field that splits the branches keeps less to one axis than the spins do, since they follow it more fully along some axes than along others. The field's share, which is the largest α² over the sum of α² along α's three principal axes, is 75%, and counts as the overall share. Rashba's pattern makes up 50% of the spins' squared length, with the same weights."]}, "run_times": {"this_property": ["r²SCAN single point (16 atoms, 24 k-points): 13 s on 4 vCPUs (Intel Xeon).", "r²SCAN single point (16 atoms, 108 k-points): 15 s on 16 vCPUs (Intel Xeon).", "r²SCAN single point with band energies, 3 runs (16 atoms, 24 k-points): from 13 s (bands at 45 k-points) to 20 s (bands at 80 k-points) on 16 vCPUs (Intel Xeon), summing to 52 s.", "r²SCAN+SOC single point with band energies (16 atoms, 24 k-points, with a search for the band edges over many further k-points): 49 s on 16 vCPUs (Intel Xeon).", "Together these used 32 vCPU-minutes."]}}